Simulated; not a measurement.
{"series": "on hydroxylated α-Al₂O₃(0001), with 15.3 bridging OH per nm²: first MCl₄ binds at O–H and loses Cl as HCl; and in this step the grafted group loses Cl as HCl to another O–H", "what_changes": "the central atom M", "about": "These values are gathered from the members' own records, and the series may have further members that aren't given here. A pair of members is compared in the methods that have both. The methods disagree on it if two put it in opposite orders, each by more than any stated margin, and it's otherwise too close to tell if one is within that margin. Signs are counted likewise. A percentage is null where the mean size is within the margin. Agreement between methods doesn't show that they're right.", "quantities": [{"quantity": "the barrier from the lowest earlier minimum on the surface to the saddle, in eV", "methods_and_checks": ["Plane-wave PAW DFT on slabs in the DFT code, with no zero-point terms. A learned potential proposed the structures, r²SCAN+rVV10 converged them, and any other method is a single point on those. This sort of step missed our check against measurements. Against 4 measured apparent activation energies, of silanes with silica's OH and of water with Al–CH₃, with zero-point terms added, r²SCAN+rVV10 was off by 0.27 eV on average (31% of their mean size), and too low in 2. On the same structures the error was 0.26 eV (30%) in HSE06-D3(BJ), 0.28 eV (33%) in rev-vdW-DF2, 0.48 eV (56%) in RPBE. Of 5 differences over 0.3 eV between those cases, r²SCAN+rVV10 had the right sign in 3, and was off by 0.45 eV (55%) on average. One reference was measured in supercritical CO₂, and one is our slope through two measured rates. No barrier of a metal precursor, or on a nitride, was checked. As a rough test of energies, one molecule's ligand exchanges in r²SCAN+rVV10 released this share of a whole cycle's measured heat, which includes the film's condensation: 72% for Al₂O₃. RPBE has no dispersion term, so can put a state that dispersion binds, as it does a large adsorbed molecule, far too high. The methods' agreement is therefore also counted without it."], "members": [{"member": "Hf", "note": "Its own record lists a doubt. Its largest rise ends at a product far above its lowest.", "r²SCAN+rVV10": 1.77, "HSE06-D3(BJ)": 1.79, "rev-vdW-DF2": 1.68, "RPBE": 1.67, "ωB97M-V": 1.87}, {"member": "Si", "r²SCAN+rVV10": 0.65, "HSE06-D3(BJ)": 0.61, "rev-vdW-DF2": 0.58, "RPBE": 0.88, "ωB97M-V": 0.76}, {"member": "Ti", "r²SCAN+rVV10": 1.08, "HSE06-D3(BJ)": 1.1, "rev-vdW-DF2": 0.99, "RPBE": 0.93, "ωB97M-V": 1.17}, {"member": "Zr", "note": "Only a part of the step has a saddle."}], "agreement": {"margin": 0.03, "all methods but RPBE": {"on_each_member's_sign": {"agree": 3, "disagree": 0}, "on_each_pair's_order": {"agree": 3, "disagree": 0}}, "all methods": {"on_each_member's_sign": {"agree": 3, "disagree": 0}, "on_each_pair's_order": {"agree": 3, "disagree": 0}}, "HSE06-D3(BJ) against r²SCAN+rVV10": {"on_each_member's_sign": {"agree": 3, "disagree": 0}, "on_each_pair's_order": {"agree": 3, "disagree": 0}, "mean_difference": 0.0, "mean_absolute_difference_as_percent_of_the_mean_size": 2.3, "mean_absolute_difference_in_changes_between_members_as_percent_of_their_mean_size": 5.4}, "rev-vdW-DF2 against r²SCAN+rVV10": {"on_each_member's_sign": {"agree": 3, "disagree": 0}, "on_each_pair's_order": {"agree": 3, "disagree": 0}, "mean_difference": -0.0833, "mean_absolute_difference_as_percent_of_the_mean_size": 7.1, "mean_absolute_difference_in_changes_between_members_as_percent_of_their_mean_size": 1.8}, "ωB97M-V against r²SCAN+rVV10": {"on_each_member's_sign": {"agree": 3, "disagree": 0}, "on_each_pair's_order": {"agree": 3, "disagree": 0}, "mean_difference": 0.1, "mean_absolute_difference_as_percent_of_the_mean_size": 8.6, "mean_absolute_difference_in_changes_between_members_as_percent_of_their_mean_size": 1.8}, "RPBE against r²SCAN+rVV10": {"on_each_member's_sign": {"agree": 3, "disagree": 0}, "on_each_pair's_order": {"agree": 3, "disagree": 0}, "mean_difference": -0.00667, "mean_absolute_difference_as_percent_of_the_mean_size": 13.7, "mean_absolute_difference_in_changes_between_members_as_percent_of_their_mean_size": 33.9}}}, {"quantity": "the largest rise on the whole way from the reactants to the products, any desorption included, in eV", "methods_and_checks": ["Plane-wave PAW DFT on slabs in the DFT code, with no zero-point terms. A learned potential proposed the structures, r²SCAN+rVV10 converged them, and any other method is a single point on those. This sort of step missed our check against measurements. Against 4 measured apparent activation energies, of silanes with silica's OH and of water with Al–CH₃, with zero-point terms added, r²SCAN+rVV10 was off by 0.27 eV on average (31% of their mean size), and too low in 2. On the same structures the error was 0.26 eV (30%) in HSE06-D3(BJ), 0.28 eV (33%) in rev-vdW-DF2, 0.48 eV (56%) in RPBE. Of 5 differences over 0.3 eV between those cases, r²SCAN+rVV10 had the right sign in 3, and was off by 0.45 eV (55%) on average. One reference was measured in supercritical CO₂, and one is our slope through two measured rates. No barrier of a metal precursor, or on a nitride, was checked. As a rough test of energies, one molecule's ligand exchanges in r²SCAN+rVV10 released this share of a whole cycle's measured heat, which includes the film's condensation: 72% for Al₂O₃. RPBE has no dispersion term, so can put a state that dispersion binds, as it does a large adsorbed molecule, far too high. The methods' agreement is therefore also counted without it."], "members": [{"member": "Hf", "note": "Its own record lists a doubt. Its largest rise ends at a product far above its lowest.", "r²SCAN+rVV10": 2.18, "HSE06-D3(BJ)": 2.17, "rev-vdW-DF2": 2.01, "RPBE": 1.67, "ωB97M-V": 2.2}, {"member": "Si", "r²SCAN+rVV10": 0.91, "HSE06-D3(BJ)": 0.84, "rev-vdW-DF2": 0.8, "RPBE": 0.88, "ωB97M-V": 0.88}, {"member": "Ti", "r²SCAN+rVV10": 1.38, "HSE06-D3(BJ)": 1.32, "rev-vdW-DF2": 1.22, "RPBE": 0.93, "ωB97M-V": 1.29}, {"member": "Zr", "note": "Its own record lists a doubt. Its largest rise ends at a product far above its lowest.", "r²SCAN+rVV10": 2.04, "HSE06-D3(BJ)": 2.02, "rev-vdW-DF2": 1.87, "RPBE": 1.48, "ωB97M-V": 2.04}], "agreement": {"margin": 0.03, "all methods but RPBE": {"on_each_member's_sign": {"agree": 4, "disagree": 0}, "on_each_pair's_order": {"agree": 6, "disagree": 0}}, "all methods": {"on_each_member's_sign": {"agree": 4, "disagree": 0}, "on_each_pair's_order": {"agree": 6, "disagree": 0}}, "HSE06-D3(BJ) against r²SCAN+rVV10": {"on_each_member's_sign": {"agree": 4, "disagree": 0}, "on_each_pair's_order": {"agree": 6, "disagree": 0}, "mean_difference": -0.04, "mean_absolute_difference_as_percent_of_the_mean_size": 2.5, "mean_absolute_difference_in_changes_between_members_as_percent_of_their_mean_size": 4.9}, "rev-vdW-DF2 against r²SCAN+rVV10": {"on_each_member's_sign": {"agree": 4, "disagree": 0}, "on_each_pair's_order": {"agree": 6, "disagree": 0}, "mean_difference": -0.153, "mean_absolute_difference_as_percent_of_the_mean_size": 9.4, "mean_absolute_difference_in_changes_between_members_as_percent_of_their_mean_size": 4.3}, "ωB97M-V against r²SCAN+rVV10": {"on_each_member's_sign": {"agree": 4, "disagree": 0}, "on_each_pair's_order": {"agree": 6, "disagree": 0}, "mean_difference": -0.025, "mean_absolute_difference_as_percent_of_the_mean_size": 2.2, "mean_absolute_difference_in_changes_between_members_as_percent_of_their_mean_size": 8.1}, "RPBE against r²SCAN+rVV10": {"on_each_member's_sign": {"agree": 4, "disagree": 0}, "on_each_pair's_order": {"agree": 6, "disagree": 0}, "mean_difference": -0.388, "mean_absolute_difference_as_percent_of_the_mean_size": 23.8, "mean_absolute_difference_in_changes_between_members_as_percent_of_their_mean_size": 36.9}}}, {"quantity": "the reaction energy, in eV", "methods_and_checks": ["Plane-wave PAW DFT on slabs in the DFT code, with no zero-point terms. A learned potential proposed the structures, r²SCAN+rVV10 converged them, and any other method is a single point on those. This sort of step missed our check against measurements. Against 4 measured apparent activation energies, of silanes with silica's OH and of water with Al–CH₃, with zero-point terms added, r²SCAN+rVV10 was off by 0.27 eV on average (31% of their mean size), and too low in 2. On the same structures the error was 0.26 eV (30%) in HSE06-D3(BJ), 0.28 eV (33%) in rev-vdW-DF2, 0.48 eV (56%) in RPBE. Of 5 differences over 0.3 eV between those cases, r²SCAN+rVV10 had the right sign in 3, and was off by 0.45 eV (55%) on average. One reference was measured in supercritical CO₂, and one is our slope through two measured rates. No barrier of a metal precursor, or on a nitride, was checked. As a rough test of energies, one molecule's ligand exchanges in r²SCAN+rVV10 released this share of a whole cycle's measured heat, which includes the film's condensation: 72% for Al₂O₃. RPBE has no dispersion term, so can put a state that dispersion binds, as it does a large adsorbed molecule, far too high. The methods' agreement is therefore also counted without it."], "members": [{"member": "Hf", "note": "Its own record lists a doubt. Its largest rise ends at a product far above its lowest.", "r²SCAN+rVV10": 1.58, "HSE06-D3(BJ)": 1.58, "rev-vdW-DF2": 1.46, "RPBE": 1.01, "ωB97M-V": 1.6}, {"member": "Si", "r²SCAN+rVV10": 0.53, "HSE06-D3(BJ)": 0.5, "rev-vdW-DF2": 0.42, "RPBE": 0.24, "ωB97M-V": 0.48}, {"member": "Ti", "r²SCAN+rVV10": 1.02, "HSE06-D3(BJ)": 0.98, "rev-vdW-DF2": 0.88, "RPBE": 0.38, "ωB97M-V": 0.93}, {"member": "Zr", "note": "Its own record lists a doubt. Its largest rise ends at a product far above its lowest.", "r²SCAN+rVV10": 1.43, "HSE06-D3(BJ)": 1.42, "rev-vdW-DF2": 1.32, "RPBE": 0.86, "ωB97M-V": 1.43}], "agreement": {"margin": 0.03, "all methods but RPBE": {"on_each_member's_sign": {"agree": 4, "disagree": 0}, "on_each_pair's_order": {"agree": 6, "disagree": 0}}, "all methods": {"on_each_member's_sign": {"agree": 4, "disagree": 0}, "on_each_pair's_order": {"agree": 6, "disagree": 0}}, "HSE06-D3(BJ) against r²SCAN+rVV10": {"on_each_member's_sign": {"agree": 4, "disagree": 0}, "on_each_pair's_order": {"agree": 6, "disagree": 0}, "mean_difference": -0.02, "mean_absolute_difference_as_percent_of_the_mean_size": 1.8, "mean_absolute_difference_in_changes_between_members_as_percent_of_their_mean_size": 3.9}, "rev-vdW-DF2 against r²SCAN+rVV10": {"on_each_member's_sign": {"agree": 4, "disagree": 0}, "on_each_pair's_order": {"agree": 6, "disagree": 0}, "mean_difference": -0.12, "mean_absolute_difference_as_percent_of_the_mean_size": 10.5, "mean_absolute_difference_in_changes_between_members_as_percent_of_their_mean_size": 2.8}, "ωB97M-V against r²SCAN+rVV10": {"on_each_member's_sign": {"agree": 4, "disagree": 0}, "on_each_pair's_order": {"agree": 6, "disagree": 0}, "mean_difference": -0.03, "mean_absolute_difference_as_percent_of_the_mean_size": 3.5, "mean_absolute_difference_in_changes_between_members_as_percent_of_their_mean_size": 10.7}, "RPBE against r²SCAN+rVV10": {"on_each_member's_sign": {"agree": 4, "disagree": 0}, "on_each_pair's_order": {"agree": 6, "disagree": 0}, "mean_difference": -0.518, "mean_absolute_difference_as_percent_of_the_mean_size": 45.4, "mean_absolute_difference_in_changes_between_members_as_percent_of_their_mean_size": 29.5}}}]}